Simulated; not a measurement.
{"property": "adsorption energy", "adsorbate": "InMe3", "adsorbate_name": "trimethylindium", "adsorbate_formula": "C3H9In", "surface": "bare Pt(111)", "series": ["Adsorption of the compounds MMe3 on bare Pt(111), changing the central atom M", "Adsorption of InMe3 on the close-packed faces of bare metals, changing the metal"], "definition": "The energy of the slab with one adsorbate, less those of the relaxed clean slab and the free adsorbate, so that a negative one means binding. It has no zero-point, thermal or spin–orbit term.", "method": "Plane-wave PAW DFT, with a dipole correction and Gaussian smearing of 0.2 eV, extrapolated to none. r²SCAN+rVV10 relaxed the slabs at a cutoff of 570 eV with a Γ-centred 3×3 mesh. rev-vdW-DF2 and vdW-DF2 each relaxed the lowest structure and its references again, with no search of its own (so a looser form may be lower in it) and with the slab scaled to its own lattice, at 510 eV (570 for vdW-DF2). The free adsorbate is in a box, at Γ with 0.01 eV of smearing, relaxed from a conformer that the learned potential OrbMol chose. The DFT code's cutoffs are the middle of a smooth edge, and its single points have its search for lower electronic states. The slab's runs have no spin.", "slab": "The slab was cut from the bulk crystal, with 4 atomic layers. The lowest 2 are held at the bulk's places. Its cell has 64 Pt, and one adsorbate on one side, which is 0.94 per nm².", "search": "The learned potential PET-MAD with D3 and another learned potential proposed poses from 240 starts and 48 further moves. DFT took a few steps in 9 trials, and went on to relax 5. The search was for the whole molecule, and didn't look for its reactions, whose products may lie much lower. Starts were put in contact, so a barrier may lie between the gas and a structure here.", "known_errors": "Against 21 measured energies of atoms, CH₃, CO and NO on late transition metals, most at a higher coverage than ours, r²SCAN+rVV10 failed our check. It missed them by 0.55 eV on average (23% of their mean), always binding too strongly, and changes between like cases by 0.14 eV (38%). The other methods' errors in the energies were 20% in rev-vdW-DF2, 8% in vdW-DF2 and 8% in RPBE. For CO and NO alone r²SCAN+rVV10's error was 51%, and it put CO on another site on 4 of 5 metals where it is measured on top. None of those adsorbates had In. Against the RPA on its own structures, on Cu, Ru, Mo and TiN, r²SCAN+rVV10 bound molecules more strongly by 0.42 eV on average (44%, in 38 cases), and atoms and radicals by 0.45 eV (12%, in 17). rev-vdW-DF2 did so by 21% and 13%. In 70 random cases, two searches that were at least as thorough as this one differed by over 0.05 eV in five (by up to 1.2 eV, or about 50%), and in a sixth only one of them found a minimum with the molecule whole. So a lower structure is missed in a few per cent or more. In 25 cases, 1.3 to 2 times the area moved the energy by 0.02 eV on average (1%), and 0.19 at most. On ten metallic faces two more held layers moved CO's and O's energies by 0.06 eV on average (2%), and by 0.13 at most.", "notes": ["The energies here count from the unsheared slab, with the crystal's own stacking."], "outcome": "No start stayed whole when DFT relaxed it, even one that began with no bond to the surface, so there is no value for the whole adsorbate. The rest is for the lowest product of those starts or of the same at other sites, which needn't be the lowest that there is.", "energy_of_that_product_eV": {"r²SCAN+rVV10": -4.36, "rev-vdW-DF2": -3.86, "vdW-DF2": -3.22}, "agreement": "The 3 functionals agree on the sign. They span 1.14 eV, or 26% of r²SCAN+rVV10's value.", "in_r²SCAN+rVV10": {"geometry": {"about": "A bond here is a distance within 0.4 Å of the sum of two covalent radii, or 0.3 Å with H.", "binding": "It is split into CH3In (bonded to the surface's Pt) and 2 × CH3 (bonded to the surface's Pt). Within the adsorbate 2 In–C bonds opened.", "bonds_to_the_surface": {"adsorbate In (which had bonds to 3 C) to surface Pt": {"ang": [2.62, 2.67, 2.68], "bond_index_ICOBI": [0.48, 0.45, 0.43]}, "adsorbate C (which had bonds to 3 H and 1 In) to surface Pt": {"ang": [2.05, 2.06], "bond_index_ICOBI": [0.72, 0.72]}}, "height_of_its_lowest_In_over_the_outermost_Pt_ang": 2.1, "its_most_changed_bonds_free_and_adsorbed_ang": {"In–C": [[2.169, 2.137]]}, "largest_move_in_the_slab_but_for_H_ang": {"Pt": 0.22}, "shortest_distance_to_its_periodic_images_ang": 5.23}, "rVV10's_term_within_the_whole_eV": -0.64, "bader_charges_e": {"net_on_the_adsorbate's_atoms": 0.7, "at_its_closest_bonds_before_and_after": {"adsorbate In (which had bonds to 3 C)": [1.23, 1.07], "adsorbate C (which had bonds to 3 H and 1 In)": [-0.38, -0.07], "surface Pt": [-0.05, -0.24]}}, "dipole_of_the_free_adsorbate_debye": 0.01, "work_function_clean_and_covered_eV": [5.82, 4.67], "d_band_centre_of_the_clean_site_from_the_fermi_level_eV": {"Pt": -2.36}, "other_relaxed_structures": [{"binding": "It is split into CH3In (bonded to the surface's Pt) and 2 × CH3 (bonded to the surface's Pt). Within the adsorbate 2 In–C bonds opened.", "energy_from_the_same_zero_eV": -3.85}], "structure": {"about": "In Å, from the slab's nearest atom, with z along the outward normal.", "cell_ang": [[11.102, 0.0, 0.0], [-5.551, 9.615, 0.0], [0.0, 0.0, 28.0]], "adsorbate": ["In 1.33 4.06 1.93", "C -0.01 -0.04 2.05", "H -0.74 0.69 2.40", "H -0.28 -1.04 2.38", "H 0.99 0.22 2.41", "C 4.35 2.31 2.07", "H 3.46 1.81 2.46", "H 5.23 1.73 2.33", "H 4.44 3.32 2.45", "C 1.38 3.93 4.06", "H 0.76 4.72 4.47", "H 1.00 2.96 4.36", "H 2.41 4.05 4.39"], "nearest_atoms_of_the_slab": ["Pt 0.00 0.00 0.00", "Pt 4.20 2.39 0.02", "Pt -0.05 4.84 -0.17", "Pt 2.81 4.84 -0.15", "Pt 1.39 2.38 -0.16", "Pt 5.56 -0.01 -0.21", "Pt -1.38 -2.40 -0.21", "Pt 6.95 2.42 -0.21", "Pt 2.78 0.00 -0.21", "Pt -1.41 2.41 -0.20", "Pt 5.57 4.82 -0.21", "Pt 1.39 -2.40 -0.21", "Pt -2.78 0.01 -0.21", "Pt 1.39 7.24 -0.20"]}}, "as_the_other_functionals_relaxed_it": {"rev-vdW-DF2": {"lattice_longer_by_percent": 0.7, "bond_from_its_In_to_Pt_ang": 2.64}, "vdW-DF2": {"lattice_longer_by_percent": 4.9, "bond_from_its_In_to_Pt_ang": 2.71}}, "orbital_levels_from_the_vacuum_eV": {"about": "An empty level within 1.2 eV of the vacuum is left out.", "r²SCAN+rVV10": {"free_adsorbate": {"highest_filled": -6.04, "lowest_empty": -1.29}}}, "runs_below": "They are those on the slab with its adsorbate, and any that ran out of memory. The references' had like inputs, and are left out with their warnings. The first steps were stopped after six on purpose, which the DFT code can call a failure.", "run_times": ["relaxations with a learned potential, and not DFT (77 atoms): 37 s on one shared H100.", "search for poses with the learned potential PET-MAD-S 1.6.0 and D3 (77 atoms): 1,052 s on 16 vCPUs (Intel Xeon).", "r²SCAN+rVV10 first steps from several poses in the DFT code, 3 runs (77 atoms): 474 to 2,185 s each on 8 vCPUs (AMD EPYC).", "r²SCAN+rVV10 relaxation, 5 runs (77 atoms): 190 to 2,541 s each on 8 vCPUs (AMD EPYC).", "r²SCAN+rVV10 single point, 2 runs (77 atoms): 611 to 1,061 s each on 8 vCPUs (AMD EPYC).", "rev-vdW-DF2 relaxation (77 atoms): 271 s on 8 vCPUs (AMD EPYC).", "rev-vdW-DF2 single point (77 atoms): 171 s on 8 vCPUs (AMD EPYC).", "vdW-DF2 relaxation (77 atoms): 1,075 s on 8 vCPUs (AMD EPYC).", "vdW-DF2 single point (77 atoms): 129 s on 16 vCPUs (AMD EPYC)."]}